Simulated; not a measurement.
{"formula": "Cs3Pm3PuS8", "space_group": "R-3m", "property": "relaxed structure and formation energy", "method": {"name": "r²SCAN+rVV10", "program": "Our DFT code, and our DFT code for spin–orbit coupling", "known_error": "On compounds of Pa to Cm in our tests, with or without rVV10, it missed over 50 measured formation enthalpies by 0.07 to 0.08 eV per atom and 147 volumes by 2.2% on average."}, "notes": ["A learned potential took the relaxation's first steps, and DFT finished it. No distortion of lower symmetry was looked for, except any that an order of spins or orbitals brings, so the crystal may be unstable against one.", "The values with spin–orbit coupling rest on a further run, with no atom moved and the spins started along c. All the others leave it out. With Pa to Cm we haven't tested the coupling's effect on the formation energy against measurement, and it can differ much between functionals and between programs.", "The hull is built from a list of measured and predicted phases of these elements, in the same method. Most of those were relaxed by a learned potential and then loosely by DFT, which in a few left the potential's cell as it was.", "The density takes Pm's mass number as 145.", "The density takes Pu's mass number as 244.", "A label such as S1 counts that element's sites, in the structure's order.", "Our list of phases has no other structure of this formula, so none was compared.", "Pm is calculated as trivalent, with its 4f electrons held in the core, so their moment and levels are left out. Its PAW file is pslibrary's, regenerated with an added f projector that was set by agreement with VASP.", "A partly filled 5f shell has several states in r²SCAN, and a calculation can end in one that is up to 0.1 eV per atom above the lowest, with another gap and another ranking of the magnetic orders.", "The moments on plutonium are the spins alone, without the orbital moment, which opposes the spin and is usually as large or larger. The real moments on plutonium, and their order, may be quite different, or they may vanish. With five 5f electrons plutonium's real moment is about 1 μB at most, and with six it is zero, so a larger spin here doesn't mean a larger real moment.", "With spin–orbit coupling a gap in r²SCAN+rVV10 is usually too narrow, so it needn't be nearer the real one than the gap without.", "r²SCAN+rVV10 can choose the wrong magnetic order, or give one to a crystal that really has none."], "values": {"formation_energy_eV_per_atom": -2.07, "energy_above_hull_meV_per_atom": 16, "band_gap_eV": 0.96, "gap_is_direct": false, "least_direct_gap_eV": 0.98, "density_g_per_cm3": 4.62, "volume_Å3_per_atom": 31.94, "magnetic_order_without_4f_moments": "antiferromagnetic", "kind_of_order_is_decided_in_this_method": true, "net_moment_without_4f_moments_μB_per_formula_unit": 0.0, "formation_energy_with_spin_orbit_eV_per_atom": -2.077, "band_gap_with_spin_orbit_eV": 0.82, "dimensions_of_bonding": 3, "is_polar": false, "nearest_neighbours_Å": {"Pu–S": 2.72, "Pm–S": 2.82, "Cs–S": 3.49}, "neighbours": {"Cs": "6 S (2 at 3.49 and 4 at 3.50 Å)", "Pm": "6 S (2 at 2.82 and 4 at 2.83 Å) [PmS₆ octahedron, angles 82 to 98°]", "Pu": "6 S at 2.72 Å [PuS₆ octahedron, angles 86 to 94°]", "S1": "3 Pm at 2.82 Å and 3 Cs at 3.49 Å", "S2": "1 Pu at 2.72 Å, 2 Pm at 2.83 Å and 2 Cs at 3.50 Å"}, "lowest_mixture_of_other_formulas": [{"formula": "CsPmS2", "space_group": "P6_3/mmc", "share_of_atoms": 0.767, "formation_energy_eV_per_atom": -2.147, "structure_is_by_analogy": true}, {"formula": "Pu3S5", "space_group": "Pnma", "share_of_atoms": 0.133, "formation_energy_eV_per_atom": -2.043, "structure_is_by_analogy": true}, {"formula": "CsPu2S6", "space_group": "Immm", "share_of_atoms": 0.075, "formation_energy_eV_per_atom": -1.545, "structure_is_by_analogy": true}, {"formula": "PmS2", "space_group": "P2_1/c", "share_of_atoms": 0.025, "formation_energy_eV_per_atom": -2.071, "structure_is_from": "the Materials Project"}], "energy_above_that_mixture_meV_per_atom": 16}, "structure": {"cell": {"a": 8.24, "c": 24.44}, "sites": [["Cs", "9d", 0.5, 0, 0.5], ["Pm", "9e", 0.5, 0, 0], ["Pu", "3a", 0, 0, 0], ["S", "6c", 0, 0, 0.2713], ["S", "18h", 0.1603, 0.8397, 0.0599]], "relaxed_in": "r²SCAN+rVV10", "before_relaxation": {"source": "a calculated one from the Alexandria database", "space_group": "R-3m", "cell": {"a": 8.31, "c": 24.639}, "sites": [["Cs", "9d", 0.5, 0, 0.5], ["Pm", "9e", 0.5, 0, 0], ["Pu", "3a", 0, 0, 0], ["S", "6c", 0, 0, 0.2719], ["S", "18h", 0.1598, 0.8402, 0.059]]}}, "notes_on_the_results": {"notes": ["Through its 6 S, Pm shares edges with 4 Pm and 2 Pu. Through its 6 S, Pu shares edges with 6 Pm. That count leaves out Cs.", "The formation energy is relative to bcc Cs, double hcp Pm, distorted δ-Pu (not its usual form, antiferromagnetic in r²SCAN+rVV10, unlike the real metal) and orthorhombic S₈.", "Formation energies here have false steps from one lanthanide to the next. The energy above the hull mostly cancels these steps. These calculations overstate the lanthanides' contraction. In our r²SCAN tests against measured cells, insulators' volumes were typically 2% too large with Pr or Nd and 1 to 2% too small with Dy to Tm, against 0.5% too large with Y, La or Lu.", "Promethium and plutonium have no stable isotopes, so this crystal is radioactive.", "Its gap is called direct or indirect in the zone of the magnetic cell, which is twice as large as the crystal's primitive cell and folds its bands. r²SCAN puts the filled 5f levels of plutonium too high and the empty ones too low, so the real gap may be much wider than r²SCAN's.", "The earlier builds can't add it with PAW files that hold 4f electrons in the core. The runs started from the ground state's moments, but not from its filling of the f orbitals, and may have ended in another. The two runs' gaps are 0.91 eV with the coupling and 1.05 eV without it, and the gap that is given adds that change to the ground state's own. The run with the coupling was started afresh, and also from the state without it. They ended up to 2.6 meV per atom apart, and the lowest is given, though there may be lower states. The spins' common axis was held where it started, and another may be lower in energy."]}, "run_times": {"relaxation_and_ground_state": ["The learned potential PET-OMat, first guess at the structure, which DFT may not use (15 atoms): 13 s on 4 vCPUs (AMD EPYC).", "Our DFT code, r²SCAN+rVV10 single point (15 atoms, 25 k-points, spin-polarised): 68 s on 4 vCPUs (AMD EPYC).", "Our DFT code, r²SCAN+rVV10 single point, 9 runs (spin-polarised): from 17 s (15 atoms, 4×4×4 k-mesh, light settings) to 4.3 min (30 atoms, 32 k-points, light settings) on 16 vCPUs, summing to 12 min.", "Our DFT code, r²SCAN+rVV10 relaxation, 2 runs (spin-polarised): 70 s (15 atoms, 50 k-points, 6 steps) and 2.0 min (30 atoms, 18 k-points, 5 steps) on 16 vCPUs (AMD EPYC).", "Our DFT code, r²SCAN+rVV10 single point with band energies, 2 runs (30 atoms, 48 k-points, spin-polarised): 81 s (bands at 26 k-points) and 96 s (bands at 73 k-points) on 16 vCPUs (AMD EPYC).", "Our DFT code, r²SCAN+rVV10 single point with band energies (30 atoms, 18 k-points, bands at 13 k-points, spin-polarised): 2.4 min on 16 vCPUs (Intel Xeon).", "Our DFT code, r²SCAN+rVV10+SOC single point with band energies, 2 runs (30 atoms, 18 k-points, bands at 13 k-points, with a search for the band edges over many further k-points): 9.7 min and 14 min (after an SCF without the coupling) on 16 vCPUs (Intel Xeon).", "Together these used 12 vCPU-hours."]}}